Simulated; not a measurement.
{"formula": "Rh2AgSn4", "space_group": "R-3m", "property": "electric field gradients and quadrupole couplings", "method": {"name": "r²SCAN", "program": "dft", "known_error": "In our tests on 74 crystals, 83 quadrupole couplings of various elements lay typically 10% from the measured ones, and within 25% four times in five, though small ones can be far off."}, "notes": ["The gradients are for atoms at rest. Vzz is the tensor's principal value of largest size. A site's number counts its element's sites in the structure's order.", "Spin–orbit coupling is left out, which can move the gradients at and beside Sn. In our tests it moved some heavy elements' by next to nothing, and Bi's in Bi₂Se₃ by over half."], "caution": "Some of these results are doubtful; see the notes after them.", "structure": {"cell": {"a": 4.28, "c": 28.076}, "sites": [["Rh", "6c", 0, 0, 0.0989], ["Ag", "3a", 0, 0, 0], ["Sn", "6c", 0, 0, 0.1984], ["Sn", "6c", 0, 0, 0.3905]], "relaxed_in": "r²SCAN", "starting_structure": "a calculated one from the Alexandria database"}, "values": {"sites": {"Rh": {"Vzz_1e21_V_per_m2": -2.48, "asymmetry": 0.0}, "Ag": {"Vzz_1e21_V_per_m2": -12.6, "asymmetry": 0.0, "Vzz_axis": "along c (towards a neighbouring Rh)"}, "Sn1": {"Vzz_1e21_V_per_m2": 0.72, "asymmetry": 0.0}, "Sn2": {"Vzz_1e21_V_per_m2": 14.2, "asymmetry": 0.0}}}, "ground_state": {"method": "r²SCAN", "program": "dft", "energy_above_hull_meV_per_atom": 59, "magnetic_order": "none"}, "notes_on_the_results": {"notes": ["By Löwdin's projections, Ag's d orbitals hold 9.77 electrons, and dxy + dx²−y² − (dxz + dyz)/2 − dz² is +0.02, with z along the axis of Vzz. These counts move charge from anions to cations, so they compare only between sites with like neighbours, and to about 0.03 electron. A positive imbalance makes Vzz more positive, but uneven p orbitals, which aren't counted, often outweigh it.", "At Rh, Sn1 and Sn2, a coarser mesh of k-points may change the gradient by up to a quarter, or by 0.04 × 10²¹ V/m² where it is small."]}, "run_times": {"this_property": ["r²SCAN single point with electric field gradients (7 atoms, 3,200 k-points): 12 s on 16 vCPUs (AMD EPYC).", "r²SCAN single point with electric field gradients (7 atoms, 1,350 k-points): 25 s on 4 vCPUs (AMD EPYC).", "r²SCAN single point (7 atoms, 722 k-points): 22 s on 4 vCPUs (AMD EPYC).", "Together these used 6.3 vCPU-minutes."]}}